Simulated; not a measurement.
{"formula": "SrNbO2N", "space_group": "I4cm", "property": "relaxed structure and formation energy", "method": {"name": "r²SCAN", "program": "dft", "known_error": "On oxides and halides in our tests, it missed measured formation enthalpies by 0.07 eV per atom and volumes by 1% on average. Its competing phases and elements may have used any of our builds. Put on one zero, their energies agreed within 0.13 meV per atom in nine of ten, but about one magnetic run in fifty ended in another state."}, "notes": ["A learned potential took the relaxation's first steps, and DFT finished it. No distortion of lower symmetry was looked for, except any that an order of spins or orbitals brings, so the crystal may be unstable against one.", "The hull is built from a list of measured and predicted phases of these elements, in the same method. Most of those were relaxed by a learned potential and then loosely by DFT, which in a few left the potential's cell as it was.", "In our tests the cohesive energies of 22 transition metals missed by 0.4 eV per atom on average, and a compound carries its elements' errors in proportion.", "The formation energy is relative to fcc Sr (ferromagnetic in r²SCAN, unlike the real metal; the moments lower that metal by about 8 meV per Sr atom), bcc Nb, O₂ molecules and N₂ molecules.", "The gap in r²SCAN is typically 20 to 30% too narrow, by our tests."], "values": {"formation_energy_eV_per_atom": -2.537, "energy_above_hull_meV_per_atom": 17, "cohesive_energy_eV_per_atom": 6.28, "band_gap_eV": 1.77, "gap_is_direct": false, "least_direct_gap_eV": 1.9, "density_g_per_cm3": 5.61, "volume_Å3_per_atom": 13.42, "magnetic_order": "none", "dimensions_of_bonding": 3, "is_polar": true, "nearest_neighbours_Å": {"Nb–N": 1.82, "Nb–O": 2.03, "Sr–O": 2.54}, "neighbours": {"Sr": "6 O (2 at 2.54, 2 at 2.81 and 2 at 3.09 Å) and 4 N at 2.80 Å [2 more O at 3.32 Å]", "Nb": "2 N at 1.82 and 2.49 Å and 4 O at 2.03 Å [NbN₂O₄ octahedron, uneven bonds, angles 82 to 98°]", "O": "2 Nb at 2.03 Å (153° apart) and 3 Sr (1 at 2.54, 1 at 2.81 and 1 at 3.09 Å)", "N": "2 Nb at 1.82 and 2.49 Å (180° apart) and 4 Sr at 2.80 Å"}, "shortest_distances_of_other_pairs_Å": {"Sr–Nb": 3.46, "Sr–Sr": 3.94, "Nb–Nb": 3.94}, "lowest_mixture_of_other_formulas": [{"formula": "Sr2NbO3N", "space_group": "Cmcm", "share_of_atoms": 0.467, "formation_energy_eV_per_atom": -2.696, "structure_is_from": "OQMD"}, {"formula": "Sr5Nb4O15", "space_group": "P-3c1", "share_of_atoms": 0.32, "formation_energy_eV_per_atom": -3.215, "structure_is_from": "the Materials Project"}, {"formula": "Nb3N5", "space_group": "Cmcm", "share_of_atoms": 0.213, "formation_energy_eV_per_atom": -1.075, "structure_is_from": "the Materials Project"}], "energy_above_that_mixture_meV_per_atom": -20}, "measured": ["Measured on SrNbO2N (perovskite, I4/mcm): band gap 1.8 eV (powder, UV-vis diffuse reflectance spectroscopy).", "Measured on SrNbO2N (alloy, I4/mcm): band gap 1.9 eV (optical absorption edge).", "Measured on SrNbO2N (phase not stated): band gap 1.8 eV."], "structure": {"cell": {"a": 5.576, "c": 8.633}, "sites": [["Sr", "4b", 0.5, 0, 0], ["Nb", "4a", 0, 0, 0.2378], ["O", "8c", 0.2001, 0.7001, 0.2696], ["N", "4a", 0, 0, 0.0267]], "relaxed_in": "r²SCAN", "before_relaxation": {"source": "a calculated one from the Alexandria database", "space_group": "I4cm", "cell": {"a": 5.634, "c": 8.76}, "sites": [["Sr", "4b", 0.5, 0, 0], ["Nb", "4a", 0, 0, 0.2375], ["O", "8c", 0.1966, 0.6966, 0.2697], ["N", "4a", 0, 0, 0.0264]]}}, "notes_on_the_results": {"notes": ["Through its 6 O and 4 N, Sr shares faces with 4 Sr and 4 Nb, edges with 2 Sr and 4 Nb, and corners with 8 Sr. Through its 4 O and 2 N, Nb shares faces with 4 Sr, edges with 4 Sr, and corners with 6 Nb (Nb–O/N–Nb 153 to 180°).", "The crystal lies 17 meV per atom above another structure of this formula, one from OQMD in space group Ima2. That structure has a formation energy of −2.554 eV per atom and 13.5 Å³ per atom, and is listed with 10 atoms in its primitive cell. On its own mesh of k-points, that structure's gap is 1.9 eV in r²SCAN.", "No moments survive from a start with parallel spins.", "The band gap is indirect, from a point near k = (0.5, 0, 0) to Γ. The least direct gap lies at Γ. Here k is in the reciprocal axes of the conventional cell."]}, "run_times": {"relaxation_and_ground_state": ["The learned potential PET-MAD, first guess at the structure, which DFT may not use (10 atoms): 17 s on 4 vCPUs (AMD EPYC).", "r²SCAN single point, 2 runs (10 atoms): 11 s (75 k-points, spin-polarised) and 16 s (7×7×7 k-mesh) on 4 vCPUs (Intel Xeon).", "r²SCAN relaxation (10 atoms, 75 k-points, 8 steps): 15 s on 4 vCPUs (Intel Xeon).", "r²SCAN single point with band energies, 2 runs (10 atoms, 75 k-points): 9 s (bands at 13 k-points) and 17 s (bands at 62 k-points) on 4 vCPUs (Intel Xeon).", "Together these used 5.7 vCPU-minutes."]}}